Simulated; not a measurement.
{"formula": "La3BeCrS7", "space_group": "P6_3", "property": "electronic permittivity and Born charges", "method": {"name": "HSE06 perturbation theory, with the ions held, on the structure from r²SCAN, in its magnetic order", "program": "dft", "known_error": "In our tests of HSE06 on 15 magnetic insulators, beside four in which it gave no value or didn't finish, the electronic permittivity was typically 6% from the measured one, and no crystal's mean error was much over 10%, except in two compounds of Eu, whose values were 20 and 51% too high."}, "notes": ["The indices and the reflectance, at normal incidence, hold well below the gap and above the vibrations, and the polarisability is by Clausius and Mossotti's relation. A single permittivity is a mean over directions, and the single index and the reflectance follow from the mean electronic permittivity. The principal indices are listed lowest first, and the birefringence is their spread.", "Tensors have x along a and y in the plane of a and b, and a Born tensor is that of the atom at its site's listed position, with a row for each direction of the field. An element's sites are numbered in the structure's order.", "The structure's stability wasn't tested in HSE06.", "The remaining notes are on the crystal's structure and ground state.", "r²SCAN can choose the wrong magnetic order, or give one to a crystal that really has none."], "caution": "The crystal's structure or ground state is in some doubt; see the notes after the results.", "values": {"electronic_permittivity": 6.34, "refractive_index": 2.52, "principal_refractive_indices": [2.498, 2.498, 2.559], "birefringence": 0.06, "reflectance_below_the_gap": 0.186, "electronic_polarisability_Å3_per_formula_unit": 41.0, "electronic_permittivity_tensor": [[6.24, 0, 0], [0, 6.24, 0], [0, 0, 6.55]], "born_charges_e": [{"site": "La", "mean": 4.21, "tensor": [[3.73, -0.19, 0.35], [-0.11, 5.18, 0.6], [0.41, 0.3, 3.71]]}, {"site": "Be", "mean": 1.72, "tensor": [[1.55, 0.05, 0], [-0.05, 1.55, 0], [0, 0, 2.07]]}, {"site": "Cr", "mean": 2.22, "tensor": [[1.48, -0.01, 0], [0.01, 1.48, 0], [0, 0, 3.71]]}, {"site": "S1", "mean": -2.39, "tensor": [[-2.31, 0.02, 0], [-0.02, -2.31, 0], [0, 0, -2.56]]}, {"site": "S2", "mean": -2.22, "tensor": [[-1.88, 0.06, 0.05], [-0.03, -2.12, -0.34], [-0.05, -0.21, -2.67]]}, {"site": "S3", "mean": -2.5, "tensor": [[-2.82, 0.23, 0.49], [0.29, -2.58, -0.13], [0.47, -0.19, -2.11]]}]}, "structure": {"cell": {"a": 10.161, "c": 6.004}, "sites": [["La", "6c", 0.1422, 0.3907, 0], ["Be", "2b", "1/3", "2/3", 0.4135], ["Cr", "2a", 0, 0, 0.3019], ["S", "2b", "1/3", "2/3", 0.7632], ["S", "6c", 0.0794, 0.2153, 0.5557], ["S", "6c", 0.1117, 0.5914, 0.2857]], "relaxed_in": "r²SCAN", "starting_structure": "a calculated one from the Materials Project"}, "ground_state": {"method": "r²SCAN", "program": "dft", "energy_above_hull_meV_per_atom": 25, "magnetic_order": "antiferromagnetic"}, "notes_on_the_results": {"notes": ["The remaining notes are on the crystal's structure and ground state.", "Without a U, the gap in r²SCAN of a compound with moments on an open d shell can be several times too narrow."]}, "run_times": {"this_property": ["HSE06 single point (24 atoms, 12 k-points, spin-polarised): 60 s on 16 vCPUs (AMD EPYC).", "HSE06 DFPT permittivity and Born charges with their ground state (24 atoms, 12 k-points, further k-points of its own for the field's response, spin-polarised): 8.3 min on 32 vCPUs (Intel Xeon).", "Together these used 4.7 vCPU-hours."]}}